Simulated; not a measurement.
{"formula": "NaI2", "space_group": "C2/c", "property": "orbital make-up of the electronic states", "method": {"name": "r²SCAN+rVV10, with Löwdin's projections of the states", "program": "our DFT code", "known_error": "In our tests on 61 crystals, our DFT code and VASP agreed within 0.05 eV on a centre and 1 point on a share nine times in ten, but another choice of orbitals often changes a share by 10 to 60% of itself, and typically moves a centre by 0.1 eV, or by 0.3 for an early metal's d and 0.7 for a metal's p."}, "notes": ["Our DFT code projects the states on free atoms' orbitals, made orthogonal by Löwdin's method, and our own script averages over energy, so counts and shares are approximate.", "A shell's centre is the mean energy of the middle 80% of its filled states, over all its element's atoms, and its marks are the means around their 10% and 90% points. Its count includes its share of the bonds, so a formally empty shell has one too.", "Energies are from the Fermi level, and states are counted down to −17 eV. A shell may have gaps between its marks, so its centre is a mean and needn't be a level. Weight in a distant band can pull a mark far out, and the centre too.", "Densities of states are of both spins, and are converged to about 5%, except beside narrow peaks and in dips. Those at the Fermi level are averaged over about 0.1 eV, so beside a steep edge they take in its tail.", "The rest of the states lies in shells that aren't named, such as most elements' outer s, or in no orbital, as between the atoms. Most metals' empty p shells aren't projected on, so their neighbours' counts and shares take in part of that weight.", "These states are calculated without spin–orbit coupling, which would split I 5p."], "caution": "The crystal's structure or ground state is in some doubt; see the notes after the results.", "structure": {"cell": {"a": 12.149, "b": 4.506, "c": 8.641, "beta": 111.35}, "sites": [["Na", "4e", 0, 0.1141, 0.25], ["I", "8f", 0.1294, 0.3759, 0.0101]], "relaxed_in": "r²SCAN+rVV10", "starting_structure": "a calculated one from the Alexandria database"}, "values": {"filled_shells": {"I 5p": {"electrons_per_atom": 5.3, "centre_eV": -2.5, "lower_mark_eV": -4.2, "upper_mark_eV": -1.4}}, "states_at_the_fermi_level_per_eV_per_atom": 0.16, "mean_states_per_eV_per_atom_in_ranges_from_the_fermi_level": {"−1.5 to 0 eV": 0.23, "−0.3 to 0 eV": 0.16, "0 to 0.3 eV": 0.16, "0 to 1.5 eV": 0.22}, "shares_at_the_fermi_level_percent": {"I 5p": 96, "the rest": 4}, "states_at_the_fermi_level_per_eV_per_atom_of_its_element": {"I 5p": 0.22}}, "ground_state": {"method": "r²SCAN+rVV10", "program": "our DFT code", "energy_above_hull_meV_per_atom": 78, "magnetic_order": "none"}, "notes_on_the_results": {"notes": ["Within 1.5 eV of the Fermi level the density of states, per eV and atom and averaged over about 0.1 eV, is highest (1.68) at the lower end of that range. Within 1.5 eV of the Fermi level it is lowest (0.017) at the upper end of that range.", "The remaining notes are on the crystal's structure and ground state.", "In our runs, under 1% of the halogen-rich crystals that began from a measured structure were metals without moments. So the real crystal may distort, split its valences or take moments, and have a gap, though HSE06 seldom opened one in such a metal's own structure."]}, "run_times": {"this_property": ["Our DFT code, r²SCAN+rVV10 single point with density of states (6 atoms, 405 k-points, 2,048-point k-mesh for the density of states): 63 s on 16 vCPUs (Intel Xeon)."]}}